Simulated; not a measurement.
{"formula": "MnCu4Au", "space_group": "Pmmm", "property": "Mössbauer parameters", "of": {"nucleus": "197Au"}, "method": {"name": "r²SCAN", "program": "dft", "known_error": "Those of linear gold(I) were 11 to 38% too small, and those of square-planar gold(III) up to 1.9 mm/s off, most of all where the measured one is near zero. These runs use the DFT code's usual PAW data, as the ground state did."}, "notes": ["The hyperfine field rests on the calculated magnetic order, leaves out its orbital and dipolar parts, which can be as large, and isn't given as a value. It has hardly been tested at this nucleus, and may be several times off.", "Spin–orbit coupling is left out, which can move the gradients at and beside Au. In our tests it moved some heavy elements' by next to nothing, and Bi's in Bi₂Se₃ by over half.", "The gradients are those of the magnetic state, whose order, uneven filling of the orbitals or slight distortion can give a site a gradient or an asymmetry that the structure's symmetry forbids.", "Where the asymmetry is near 1, the signs and Vzz's axis say little.", "A range runs over a site's atoms, which the magnetic state makes differ.", "The remaining notes are on the crystal's structure and ground state.", "r²SCAN can give a metal moments that are too large, or that the real one lacks, and can choose the wrong order."], "caution": "The crystal's structure or ground state is in some doubt; see the notes after the results.", "structure": {"cell": {"a": 2.752, "b": 3.471, "c": 8.236}, "sites": [["Mn", "1a", 0, 0, 0], ["Cu", "2q", 0, 0, 0.316], ["Cu", "2t", 0.5, 0.5, 0.1654], ["Au", "1h", 0.5, 0.5, 0.5]], "relaxed_in": "r²SCAN", "starting_structure": "a calculated one from the Alexandria database"}, "values": {"sites": {"Au": {"isomer_shift_mm_per_s": null, "quadrupole_splitting_mm_per_s": {"from": 1.16, "to": 1.21}, "Vzz_1e21_V_per_m2": {"from": 9.59, "to": 9.93}, "asymmetry": {"from": 0.95, "to": 0.97}, "contact_hyperfine_field_T": null}}}, "ground_state": {"method": "r²SCAN", "program": "dft", "energy_above_hull_meV_per_atom": 95, "magnetic_order": "antiferromagnetic"}, "notes_on_the_results": {"notes": ["The parameters are for atoms at rest. Velocities are for the γ ray of 77.3 keV. The splitting has the sign of eQVzz, for the ground level's tabulated quadrupole moment Q of +547 mb (Stone, IAEA, INDC(NDS)-0833, 2021).", "At Au the isomer shift comes out as +2.11 to +2.15 mm/s.", "At Au the asymmetry is so near 1 that the quadrupole splitting and Vzz have no sign.", "At Au the calculation gives a contact hyperfine field of zero.", "By Löwdin's projections in the DFT code, Au's d orbitals hold 9.75 electrons, and dxy + dx²−y² − (dxz + dyz)/2 − dz² is −0.02, with z along the axis of Vzz. These counts move charge from anions to cations, so they compare only between sites with like neighbours, and to about 0.03 electron. A positive imbalance makes Vzz more positive, but uneven p orbitals, which aren't counted, often outweigh it.", "The isomer shift is against a source in Pt, from the density at the nucleus by a straight line that is fitted to the measured shifts of 12 sites. It misses those by nearly a fifth of their range, so the shift isn't given as a value.", "The remaining notes are on the crystal's structure and ground state.", "In its magnetic order, a distortion shifts atoms by up to 0.03 Å, which is averaged out in the structure that is given."]}, "run_times": {"this_property": ["r²SCAN single point with electric field gradients (24 atoms, 624 k-points, spin-polarised): 6.0 min on 16 vCPUs (Intel Xeon).", "r²SCAN single point with electric field gradients on a coarser k-mesh as a check (24 atoms, 270 k-points, spin-polarised): 2.2 min on 16 vCPUs (Intel Xeon).", "r²SCAN single point (24 atoms, 336 k-points, spin-polarised): 6.0 min on 16 vCPUs (Intel Xeon).", "Together these used 3.8 vCPU-hours."]}}